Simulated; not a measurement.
{"formula": "NbVMo6", "space_group": "Amm2", "property": "electric field gradients and quadrupole couplings", "method": {"name": "r²SCAN", "program": "dft", "known_error": "In our tests on 74 crystals, 83 quadrupole couplings of various elements lay typically 10% from the measured ones, and within 25% four times in five, though small ones can be far off."}, "notes": ["The gradients are for atoms at rest. Vzz is the tensor's principal value of largest size. A coupling is the size of eQVzz/h, for the isotope's tabulated quadrupole moment Q (Stone, IAEA, INDC(NDS)-0833, 2021). A site's number counts its element's sites in the structure's order."], "caution": "Some of these results are doubtful; see the notes after them.", "values": {"sites": {"Nb": {"Vzz_1e21_V_per_m2": -0.6, "asymmetry": 0.46, "Vzz_axis": "along c", "isotope": "93Nb", "quadrupole_coupling_size_MHz": 4.67, "highest_NQR_line_MHz": 0.765}, "V": {"Vzz_1e21_V_per_m2": 0.27, "asymmetry": 0.38, "isotope": "51V", "quadrupole_coupling_size_MHz": 0.342, "highest_NQR_line_MHz": 0.072}, "Mo1": {"Vzz_1e21_V_per_m2": -1.59, "asymmetry": 0.23, "isotope": "95Mo", "quadrupole_coupling_size_MHz": 0.845, "highest_NQR_line_MHz": 0.251}, "Mo2": {"Vzz_1e21_V_per_m2": 0.18, "asymmetry": 0.13, "isotope": "95Mo", "quadrupole_coupling_size_MHz": 0.095, "highest_NQR_line_MHz": 0.028}, "Mo3": {"Vzz_1e21_V_per_m2": 1.82, "asymmetry": 0.05, "isotope": "95Mo", "quadrupole_coupling_size_MHz": 0.97, "highest_NQR_line_MHz": 0.291}, "Mo4": {"Vzz_1e21_V_per_m2": -0.85, "asymmetry": 0.61, "isotope": "95Mo", "quadrupole_coupling_size_MHz": 0.45, "highest_NQR_line_MHz": 0.127}}}, "structure": {"cell": {"a": 4.449, "b": 6.301, "c": 8.893}, "sites": [["Nb", "2a", 0, 0, 0], ["V", "2b", 0.5, 0, 0.2478], ["Mo", "2a", 0, 0, 0.4956], ["Mo", "2b", 0.5, 0, 0.7478], ["Mo", "4d", 0, 0.2482, 0.2482], ["Mo", "4e", 0.5, 0.2474, 0.4977]], "relaxed_in": "r²SCAN", "starting_structure": "a calculated one from the Alexandria database"}, "ground_state": {"method": "r²SCAN", "program": "dft", "energy_above_hull_meV_per_atom": 15, "magnetic_order": "none"}, "notes_on_the_results": {"notes": ["At Nb, a coarser mesh of k-points changes the gradient by 11%.", "By Löwdin's projections, Nb's d orbitals hold 4.33 electrons, and dxy + dx²−y² − (dxz + dyz)/2 − dz² is 0.00, with z along the axis of Vzz. These counts move charge from anions to cations, so they compare only between sites with like neighbours, and to about 0.03 electron. A positive imbalance makes Vzz more positive, but uneven p orbitals, which aren't counted, often outweigh it.", "At V, Mo1, Mo2, Mo3 and Mo4, a coarser mesh of k-points may change the gradient by up to a quarter, or by 0.04 × 10²¹ V/m² where it is small."]}, "run_times": {"this_property": ["r²SCAN single point with electric field gradients, 2 runs (8 atoms): 20 s (1,400 k-points) and 34 s (3,042 k-points) on 16 vCPUs (AMD EPYC).", "r²SCAN single point (8 atoms, 672 k-points): 53 s on 4 vCPUs (AMD EPYC).", "Together these used 18 vCPU-minutes."]}}